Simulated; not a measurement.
{"formula": "Tl4Zr6CCl18", "space_group": "C2/m", "property": "electric field gradients and quadrupole couplings", "method": {"name": "r²SCAN+rVV10", "program": "dft", "known_error": "In our tests on 74 crystals, 83 quadrupole couplings of various elements lay typically 10% from the measured ones, and within 25% four times in five, though small ones can be far off."}, "notes": ["The gradients are for atoms at rest. Vzz is the tensor's principal value of largest size. A coupling is the size of eQVzz/h, for the isotope's tabulated quadrupole moment Q (Stone, IAEA, INDC(NDS)-0833, 2021). A site's number counts its element's sites in the structure's order.", "Spin–orbit coupling is left out, which can move the gradients at and beside Tl. In our tests it moved some heavy elements' by next to nothing, and Bi's in Bi₂Se₃ by over half.", "We haven't compared a gradient at Tl with measurement, so the known error doesn't cover it.", "The remaining notes are on the crystal's structure and ground state.", "The gap of a halide in r²SCAN+rVV10 is typically 25 to 35% too narrow, by our tests."], "caution": "Some of these results are doubtful; see the notes after them.", "structure": {"cell": {"a": 10.592, "b": 16.355, "c": 9.576, "beta": 115.71}, "sites": [["Tl", "8j", 0.1016, 0.3409, 0.3268], ["Zr", "4i", 0.1167, 0, 0.8466], ["Zr", "8j", 0.1478, 0.0984, 0.1528], ["C", "2a", 0, 0, 0], ["Cl", "4g", 0, 0.2184, 0], ["Cl", "4i", 0.2528, 0, 0.6783], ["Cl", "4i", 0.331, 0, 0.3378], ["Cl", "8j", 0.0345, 0.1102, 0.3357], ["Cl", "8j", 0.1845, 0.2872, 0.6688], ["Cl", "8j", 0.2068, 0.39, 0.9995]], "relaxed_in": "r²SCAN+rVV10", "starting_structure": "a guess, made by putting other elements into another crystal's structure, and relaxing or resizing it with learned potentials"}, "values": {"sites": {"Tl": {"Vzz_1e21_V_per_m2": -7.02, "asymmetry": 0.98}, "Zr1": {"Vzz_1e21_V_per_m2": -10.6, "asymmetry": 0.02, "isotope": "91Zr", "quadrupole_coupling_size_MHz": 45.3, "highest_NQR_line_MHz": 13.6}, "Zr2": {"Vzz_1e21_V_per_m2": -9.44, "asymmetry": 0.21, "isotope": "91Zr", "quadrupole_coupling_size_MHz": 40.2, "highest_NQR_line_MHz": 12.0}, "C": {"Vzz_1e21_V_per_m2": 0.093, "asymmetry": 0.02}, "Cl1": {"Vzz_1e21_V_per_m2": -5.41, "asymmetry": 0.39, "Vzz_axis": "at 85° to its shortest bond (to Zr)", "isotope": "35Cl", "quadrupole_coupling_size_MHz": 10.7, "highest_NQR_line_MHz": 5.48}, "Cl2": {"Vzz_1e21_V_per_m2": 6.15, "asymmetry": 0.89, "Vzz_axis": "towards a neighbouring Zr", "isotope": "35Cl", "quadrupole_coupling_size_MHz": 12.1, "highest_NQR_line_MHz": 6.82}, "Cl3": {"Vzz_1e21_V_per_m2": -5.12, "asymmetry": 0.43, "Vzz_axis": "at 89° to its shortest bond (to Zr)", "isotope": "35Cl", "quadrupole_coupling_size_MHz": 10.1, "highest_NQR_line_MHz": 5.21}, "Cl4": {"Vzz_1e21_V_per_m2": -4.94, "asymmetry": 0.37, "Vzz_axis": "at 89° to its shortest bond (to Zr)", "isotope": "35Cl", "quadrupole_coupling_size_MHz": 9.76, "highest_NQR_line_MHz": 4.99}, "Cl5": {"Vzz_1e21_V_per_m2": 4.12, "asymmetry": 0.66, "Vzz_axis": "towards a neighbouring Zr", "isotope": "35Cl", "quadrupole_coupling_size_MHz": 8.13, "highest_NQR_line_MHz": 4.35}, "Cl6": {"Vzz_1e21_V_per_m2": -5.18, "asymmetry": 0.48, "Vzz_axis": "at 88° to its shortest bond (to Zr)", "isotope": "35Cl", "quadrupole_coupling_size_MHz": 10.2, "highest_NQR_line_MHz": 5.31}}}, "ground_state": {"method": "r²SCAN+rVV10", "program": "dft", "energy_above_hull_meV_per_atom": 0, "magnetic_order": "none"}, "notes_on_the_results": {"notes": ["By Löwdin's projections, Cl1's p orbital along the axis of Vzz holds 1.86 electrons, and the two across it 1.75 each on average; Cl2's p orbital along the axis of Vzz holds 1.75 electrons, and the two across it 1.86 each on average; Cl6's p orbital along the axis of Vzz holds 1.86 electrons, and the two across it 1.76 each on average. These counts move charge from anions to cations, so they compare only between sites with like neighbours, and to about 0.03 electron. In our tests an imbalance of under 0.2 electron followed the gradient poorly.", "Where the asymmetry is near 1, Vzz's sign and axis say little."]}, "run_times": {"this_property": ["r²SCAN+rVV10 single point with electric field gradients (29 atoms, 60 k-points): 36 s on 16 vCPUs (Intel Xeon).", "r²SCAN+rVV10 single point (29 atoms, 60 k-points): 52 s on 16 vCPUs (Intel Xeon).", "Together these used 23 vCPU-minutes."]}}